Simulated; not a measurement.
{"property": "adsorption energy", "adsorbate": "Nb(OEt)5", "adsorbate_name": "pentaethoxoniobium", "adsorbate_formula": "C10H25NbO5", "surface": "bare Cu(111)", "series": ["Adsorption of compounds of Nb on bare Cu(111), changing the ligands", "Adsorption of Nb(OEt)5 on the metals, nitrides and oxides that meet in selective deposition, changing the surface"], "definition": "The energy of the slab with one adsorbate, less those of the relaxed clean slab and the free adsorbate, so that a negative one means binding. It has no zero-point, thermal or spin–orbit term.", "method": "Plane-wave PAW DFT, with a dipole correction and Gaussian smearing of 0.2 eV, extrapolated to none. r²SCAN+rVV10 relaxed the slabs at a cutoff of 570 eV with a shifted 2×2 mesh, and their energies are single points with a shifted 3×3 mesh. rev-vdW-DF2 and vdW-DF2 each relaxed the lowest structure and its references again, with no search of its own (so a looser form may be lower in it) and with the slab scaled to its own lattice, at 510 eV (570 for vdW-DF2). The free adsorbate is in a box, at Γ with 0.01 eV of smearing, relaxed from a conformer that the learned potential OrbMol chose. The DFT code's cutoffs are the middle of a smooth edge, and its single points have its search for lower electronic states. The slab's runs have no spin, and that with the adsorbate was tested for a magnetic state.", "slab": "The slab was cut from the bulk crystal, with 4 atomic layers. The lowest 2 are held at the bulk's places. Its pattern was then repeated in a wider cell. Its cell has 108 Cu, and one adsorbate on one side, which is 0.67 per nm².", "search": "The learned potential PET-MAD with D3 and another learned potential proposed poses from 240 starts and 48 further moves. DFT took a few steps in 10 trials, and went on to relax 4. The search was for the whole molecule, and didn't look for its reactions, whose products may lie much lower. Starts were put in contact, so a barrier may lie between the gas and a structure here.", "known_errors": "Against 16 measured energies of NH₃ and small organic molecules on Cu, Ag, Au and Pt, r²SCAN+rVV10 failed our check. It missed them by 0.22 eV on average (31% of their mean), always binding too strongly, and changes between like cases by 0.22 eV (42%). The other methods' errors in the energies were 11% in rev-vdW-DF2, 34% in vdW-DF2 and 55% in RPBE (4 cases). None of those adsorbates had Nb. Against the RPA on its own structures, on Cu, Ru, Mo and TiN, r²SCAN+rVV10 bound molecules more strongly by 0.42 eV on average (44%, in 38 cases), and atoms and radicals by 0.45 eV (12%, in 17). rev-vdW-DF2 did so by 21% and 13%. In 70 random cases, two searches that were at least as thorough as this one differed by over 0.05 eV in five (by up to 1.2 eV, or about 50%), and in a sixth only one of them found a minimum with the molecule whole. So a lower structure is missed in a few per cent or more. In 25 cases, 1.3 to 2 times the area moved the energy by 0.02 eV on average (1%), and 0.19 at most. On ten metallic faces two more held layers moved CO's and O's energies by 0.06 eV on average (2%), and by 0.13 at most.", "notes": ["The energies count from a single molecule, but its vapour can be largely dimers or larger clusters, from which it would bind less strongly."], "adsorption_energy_eV": {"r²SCAN+rVV10": -1.8, "rev-vdW-DF2": -1.28, "vdW-DF2": -0.77}, "agreement": "The 3 functionals agree on the sign. They span 1.03 eV, or 57% of r²SCAN+rVV10's value.", "log10_of_the_desorption_rate_per_s": {"about": "Only an estimate, which takes the binding energy for the barrier. Its prefactor of 1e16 per second is assumed, and could be off by two or three powers of ten. Each 0.1 eV of error in the energy is about another, and r²SCAN+rVV10 mostly binds too strongly, so the true rate is probably higher, and may lie outside the range. A reaction may come first.", "150 °C": {"r²SCAN+rVV10": -5, "range_over_the_functionals": [-5, 7]}, "300 °C": {"r²SCAN+rVV10": 0, "range_over_the_functionals": [0, 9]}}, "in_r²SCAN+rVV10": {"geometry": {"about": "A bond here is a distance within 0.4 Å of the sum of two covalent radii, or 0.3 Å with H.", "binding": "Its Nb is bonded to 1 Cu of the surface; 2 of its O are each bonded to 1 Cu of the surface.", "bonds_to_the_surface": {"adsorbate Nb (which had bonds to 5 O) to surface Cu": {"ang": [2.98], "bond_index_ICOBI": [0.17]}, "adsorbate O (which had bonds to 1 C and 1 Nb) to surface Cu": {"ang": [2.03, 2.05], "bond_index_ICOBI": [0.14, 0.14]}}, "height_of_its_lowest_O_over_the_outermost_Cu_ang": 2.15, "its_most_changed_bonds_free_and_adsorbed_ang": {"Nb–O": [[1.9, 2.01], [1.923, 2.029], [1.926, 1.891], [1.925, 1.898]], "C–O": [[1.401, 1.425], [1.413, 1.402], [1.417, 1.428], [1.402, 1.405]], "C–H": [[1.098, 1.108], [1.095, 1.102], [1.096, 1.103], [1.091, 1.097]]}, "largest_move_in_the_slab_but_for_H_ang": {"Cu": 0.15}, "shortest_distance_to_its_periodic_images_ang": 4.02}, "parts_of_the_energy_eV": {"straining_the_slab": 0.12, "straining_the_adsorbate": 1.13, "between_its_periodic_images_without_the_slab": -0.02, "joining_the_two_in_those_shapes": -3.03}, "rVV10's_term_within_the_whole_eV": -1.17, "bader_charges_e": {"net_on_the_adsorbate's_atoms": -0.17, "at_its_closest_bonds_before_and_after": {"adsorbate Nb (which had bonds to 5 O)": [2.81, 2.74], "adsorbate O (which had bonds to 1 C and 1 Nb)": [-1.16, -1.19], "surface Cu": [-0.03, -0.2]}}, "dipole_of_the_free_adsorbate_debye": 1.33, "work_function_clean_and_covered_eV": [4.94, 3.61], "d_band_centre_of_the_clean_site_from_the_fermi_level_eV": {"Cu": -2.6}, "other_relaxed_structures": [{"binding": "Its Nb is bonded to 1 Cu of the surface; 2 of its O are each bonded to 1 Cu of the surface.", "closest_bonds": ["adsorbate Nb (which had bonds to 5 O) to surface Cu, 2.92 Å", "adsorbate O (which had bonds to 1 C and 1 Nb) to surface Cu, 2.01 Å"], "energy_from_the_same_zero_eV": -1.77}, {"binding": "Its Nb is bonded to 1 Cu of the surface; 3 of its O are each bonded to 1 Cu of the surface.", "closest_bonds": ["adsorbate Nb (which had bonds to 5 O) to surface Cu, 2.78 Å", "adsorbate O (which had bonds to 1 C and 1 Nb) to surface Cu, 2.06 Å"], "energy_from_the_same_zero_eV": -1.75}, {"binding": "3 of its O are each bonded to 1 Cu of the surface.", "closest_bonds": ["adsorbate O (which had bonds to 1 C and 1 Nb) to surface Cu, 2.06 Å", "adsorbate O (which had bonds to 1 C and 1 Nb) to surface Cu, 2.25 Å"], "energy_from_the_same_zero_eV": -1.56}], "structure": {"about": "In Å, from the slab's nearest atom, with z along the outward normal.", "cell_ang": [[13.081, 0.0, 0.0], [-6.541, 11.329, 0.0], [0.0, 0.0, 30.0]], "adsorbate": ["Nb -1.71 -0.46 2.68", "C -2.55 -0.56 6.32", "C -1.18 -0.56 5.67", "O -1.21 0.11 4.42", "H -2.50 -1.04 7.29", "H -2.90 0.47 6.46", "H -3.27 -1.09 5.70", "H -0.45 -0.04 6.30", "H -0.83 -1.59 5.51", "C -2.50 3.50 3.20", "C -3.21 2.23 2.79", "O -2.32 1.38 2.07", "H -2.15 4.04 2.31", "H -1.64 3.27 3.83", "H -3.19 4.16 3.74", "H -4.08 2.45 2.16", "H -3.57 1.69 3.67", "C -5.46 -2.24 3.43", "C -4.91 -0.84 3.22", "O -3.51 -0.86 3.06", "H -5.18 -2.88 2.58", "H -5.06 -2.68 4.35", "H -6.55 -2.21 3.48", "H -5.15 -0.19 4.07", "H -5.35 -0.39 2.32", "C 2.03 -0.77 3.24", "C 1.27 0.45 2.77", "O 0.12 0.07 2.02", "H 1.41 -1.40 3.88", "H 2.36 -1.38 2.39", "H 2.93 -0.47 3.79", "H 0.94 1.06 3.62", "H 1.91 1.08 2.13", "C -0.71 -4.57 3.44", "C -1.78 -3.57 3.08", "O -1.24 -2.29 2.91", "H -1.14 -5.57 3.53", "H 0.06 -4.60 2.66", "H -0.23 -4.31 4.38", "H -2.57 -3.53 3.84", "H -2.27 -3.87 2.13"], "nearest_atoms_of_the_slab": ["Cu 0.00 0.00 0.00", "Cu -2.23 1.29 0.02", "Cu -2.21 -3.77 -0.15", "Cu 2.19 1.30 -0.17", "Cu -4.42 2.56 -0.16", "Cu -2.20 3.83 -0.16", "Cu 2.19 -1.26 -0.16", "Cu -4.41 0.01 -0.15", "Cu -0.02 -5.02 -0.14", "Cu -4.38 -2.50 -0.14", "Cu -6.57 -1.24 -0.14", "Cu -2.22 -1.26 -0.15", "Cu -6.56 -3.75 -0.13", "Cu -6.57 1.28 -0.13", "Cu -0.03 -2.52 -0.13", "Cu -4.38 -5.02 -0.13", "Cu -2.20 -6.28 -0.14", "Cu 0.00 2.58 -0.15", "Cu -2.20 6.32 -0.13", "Cu 4.35 -2.50 -0.13", "Cu -0.02 5.07 -0.13", "Cu 2.16 -3.76 -0.13", "Cu -4.39 5.06 -0.14", "Cu 4.35 0.02 -0.14", "Cu 2.17 3.81 -0.13", "Cu 4.35 2.54 -0.13", "Cu -6.57 3.80 -0.13"]}}, "as_the_other_functionals_relaxed_it": {"rev-vdW-DF2": {"lattice_longer_by_percent": 1.3, "bond_from_its_Nb_to_Cu_ang": 3.03}, "vdW-DF2": {"lattice_longer_by_percent": 5.4, "binding": "2 of its O are each bonded to 1 Cu of the surface.", "bond_from_its_O_to_Cu_ang": 2.26}}, "orbital_levels_from_the_vacuum_eV": {"about": "An empty level within 1.2 eV of the vacuum is left out.", "r²SCAN+rVV10": {"free_adsorbate": {"highest_filled": -6.39, "lowest_empty": -1.74}}}, "runs_below": "They are those on the slab with its adsorbate, and any that ran out of memory. The references' had like inputs, and are left out with their warnings. The first steps were stopped after six on purpose, which the DFT code can call a failure.", "run_times": ["relaxations with a learned potential, and not DFT (149 atoms): 53 s on one shared H100.", "search for poses with the learned potential PET-MAD-S 1.6.0 and D3 (149 atoms): 2,743 s on 16 vCPUs (AMD EPYC).", "r²SCAN+rVV10 first steps from several poses in the DFT code, 3 runs (149 atoms): 1,681 to 3,248 s each on 8 vCPUs (AMD EPYC).", "r²SCAN+rVV10 relaxation, 4 runs (149 atoms): 916 to 2,426 s each on 8 vCPUs (AMD EPYC, Intel Xeon).", "r²SCAN+rVV10 single point (149 atoms): 1,878 s on 32 vCPUs (Intel Xeon).", "r²SCAN+rVV10 single point, 3 runs (149 atoms): 674 to 1,414 s each on 16 vCPUs (AMD EPYC, Intel Xeon).", "run in the DFT code that needed more memory, 5 runs: 37 to 981 s each on 8 vCPUs (AMD EPYC, Intel Xeon).", "rev-vdW-DF2 relaxation (149 atoms): 994 s on 8 vCPUs (AMD EPYC).", "rev-vdW-DF2 single point (149 atoms): 144 s on 32 vCPUs (Intel Xeon).", "vdW-DF2 relaxation (149 atoms): 1,314 s on 16 vCPUs (AMD EPYC).", "vdW-DF2 single point (149 atoms): 103 s on 32 vCPUs (AMD EPYC)."]}